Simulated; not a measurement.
{"material": "amorphous SiO₂/largely crystalline HfO₂ with an oxide layer of 50% Ga and 50% Gd", "family": "dipole layers between amorphous silica and largely crystalline hafnia", "design": {"dopant": "Ga", "codopant": "Gd", "share": 50}, "added_cations_1e14_per_cm2": {"Ga": 3.63, "Gd": 3.63}, "method": "Learned potentials made this structure. NEP89 quenched the two films, and PET-MAD relaxed them, and then, with every mass set to 25 u, melted the middle of the stack at 5000 K, held it at 3200 K for 4.5 ps, cooled it to 1400 K in 9 ps and then to 100 K, and relaxed it. r²SCAN in VASP at 420 eV (PAW, Γ point, dipole correction) then relaxed it for up to 12 steps, towards 0.12 eV/Å. Atoms tagged 0 stayed where the potentials put them, and those tagged 2 moved as one body. A threshold shift is the vacuum step of a blank, which is the same stack with a layer of HfO₂, less this stack's. The learned potential is poor for open 4f shells, so it melted Y in place of Gd, and only the DFT relaxation tells the two apart. There Gd is trivalent, with its 4f electrons held in the core, so their levels are left out of the gap. Our DFT code has no PAW file of Eu, Gd or Yb with 4f in the core, so VASP calculated these cells. The undoped ones are our DFT code's.", "check_against_measurements": "This method missed its check: for six elements, differences between mean shifts were 0.32 V off, where 0.25 was allowed and predicting no change gives 0.44. That supports a large change's direction, and not its size. The other quantities are unchecked. No measured shift was compared for Ga. Measured with Gd alone, in other stacks: about −0.35 V from a cap of unknown dose, though +0.11 V without the gate's silicon overlayer (Caraveo-Frescas et al., Applied Physics Letters, 2012).", "limits": "There is no silicon channel, gate metal or fixed charge, and the layer was put at the interface by hand. The potentials have no explicit long-range electrostatics. PET-MAD's energies favour large dipoles more than r²SCAN's do, so it probably exaggerates differences between layers. The slab's free faces can set its gap. The melt's height is fixed by an assumed volume for each oxide, which the added thickness mostly repeats.", "note": "This is one small glass. Its step scatters from glass to glass by 0.6 to 1.2 V, depending on the layer, so only the mean of many is a prediction. A state's shares are of its weight inside VASP's PAW spheres, and another division would give other shares.", "zero_of_the_shifts": "The blank only adds HfO₂ to HfO₂, which should shift nothing, yet its vacuum step lies 0.26 ± 0.05 V from that of the stack with no layer, for an unknown cause. So the zero of these shifts is unsure by about that much, and those from the blank were mostly more negative than the measured ones. This layer's mean shift is negative from the blank and positive from the stack with no layer, so the calculation doesn't show which way it moves a threshold.", "threshold_shift_of_all_cells_V": {"mean": -0.247, "standard_error": 0.072, "cells": 127, "mean_from_the_stack_with_no_layer": 0.017}, "r2SCAN": {"vacuum_step_hafnia_less_silica_eV": -0.975, "slab_gap_eV": 4.022, "highest_filled_state_shares": {"O": 0.95, "Si": 0.0, "Hf": 0.05, "Ga": 0.0, "Gd": 0.0}, "lowest_empty_state_shares": {"O": 0.19, "Si": 0.0, "Hf": 0.74, "Ga": 0.05, "Gd": 0.03}, "threshold_shift_V": -0.545, "largest_force_left_eV_per_angstrom": 0.099, "dopants": {"Ga": {"effective_coordination_number": 3.96, "oxygen_bond_angstrom": 1.868, "share_of_its_oxygens_on_Si": 0.4, "share_of_its_oxygens_on_Hf": 0.53}, "Gd": {"effective_coordination_number": 5.1, "oxygen_bond_angstrom": 2.295, "share_of_its_oxygens_on_Si": 0.64, "share_of_its_oxygens_on_Hf": 0.41}}, "Si_O_Si_bridges": 39, "oxygens_on_one_Si": 18, "O_O_bonds": 0}, "structure_from_the_learned_potentials": {"cell_angstrom": [10.5, 10.5, 29.0], "elements": "O Si O Si O O O Si O O Si Si O O Si Si O Si O Si O O O O O O Si O O Si Si O Si O O O O O O O O O Si O Si Si Si Si O O O O O O O O Si Si O O O O Si Si O O Si O O O O Si O O Hf O Hf O O O O O O O Hf Hf O Hf O O O O O O O O O O O Hf O Hf O O O Hf Hf O Hf O Hf O O O O Hf O O O O O Hf Hf Hf O Hf O Hf O O O O O Hf Hf O Hf Hf Hf O Hf O Hf O Ga O O Gd O Ga O Ga O Gd O O O Gd O O O Gd Ga O", "tags": "10011010111001110001011000111001110010000001100101111000100010110011111012112111111111122212211122222221211122212221212122211111222121122221112211111111111111111111", "positions_angstrom": [[4.04, 2.608, 12.177], [8.084, 5.656, 6.616], [2.458, 1.23, 7.812], [1.148, 1.104, 12.143], [4.063, 6.105, 9.975], [4.621, 7.228, 5.521], [2.619, 3.103, 9.82], [8.967, 0.831, 7.2], [4.0, 7.094, 12.442], [6.062, 7.778, 10.359], [2.8, 3.302, 11.383], [7.81, 8.662, 6.818], [7.625, 8.585, 8.451], [8.785, 6.166, 10.958], [3.131, 6.398, 11.306], [6.514, 9.064, 9.559], [8.011, 5.58, 8.245], [2.859, 3.557, 5.783], [8.404, 7.239, 6.289], [9.225, 5.835, 12.55], [5.014, 1.647, 7.259], [10.491, 6.737, 13.002], [8.242, 1.802, 11.294], [6.356, 9.006, 6.186], [0.539, 3.223, 7.981], [4.599, 8.04, 7.985], [8.274, 3.335, 16.283], [8.861, 3.873, 9.787], [6.37, 8.292, 14.311], [5.016, 5.669, 5.935], [3.93, 6.607, 8.411], [7.018, 10.092, 10.701], [1.23, 7.376, 9.241], [2.864, 4.856, 11.91], [9.648, 1.973, 6.252], [4.716, 5.544, 7.513], [1.066, 0.722, 10.557], [10.43, 6.488, 8.969], [6.643, 5.344, 5.851], [5.637, 10.237, 8.774], [2.336, 6.854, 8.169], [2.965, 3.714, 7.395], [6.07, 1.26, 8.406], [6.866, 2.681, 16.602], [6.492, 9.852, 13.827], [10.417, 3.417, 6.462], [4.815, 8.59, 6.455], [0.357, 7.242, 14.531], [9.85, 0.458, 8.495], [9.543, 9.875, 10.905], [0.011, 5.959, 15.503], [1.48, 2.719, 12.11], [1.8, 7.114, 10.754], [3.967, 4.629, 5.188], [7.546, 1.38, 7.759], [0.984, 8.976, 9.06], [8.244, 0.188, 11.484], [3.644, 0.997, 6.67], [3.87, 9.921, 6.24], [9.304, 4.615, 6.231], [6.742, 4.185, 11.316], [1.226, 3.705, 5.48], [9.092, 5.501, 9.472], [7.533, 3.079, 10.48], [8.76, 9.914, 6.413], [3.258, 1.998, 5.424], [0.108, 10.214, 9.701], [5.032, 10.05, 13.097], [6.307, 2.362, 9.592], [9.546, 4.281, 12.756], [9.883, 8.491, 14.869], [2.073, 2.758, 8.347], [10.375, 1.241, 13.159], [3.152, 9.137, 21.99], [6.699, 6.346, 15.091], [7.996, 4.933, 15.882], [1.399, 8.023, 22.275], [7.861, 6.322, 13.316], [9.019, 5.651, 19.371], [4.531, 1.472, 17.722], [1.196, 10.422, 16.116], [6.367, 9.52, 18.113], [5.004, 2.622, 20.19], [4.206, 9.704, 16.261], [4.338, 9.026, 18.306], [1.189, 9.138, 17.663], [4.826, 9.649, 20.179], [10.15, 0.11, 23.378], [8.399, 4.208, 23.804], [4.898, 4.207, 23.812], [0.711, 4.933, 17.99], [8.401, 1.402, 23.753], [1.402, 9.462, 23.802], [5.167, 7.167, 19.002], [8.364, 10.396, 16.742], [2.124, 2.481, 17.418], [10.149, 9.137, 21.989], [8.398, 9.459, 23.804], [4.899, 6.65, 23.755], [3.151, 5.357, 23.38], [10.147, 1.36, 21.794], [3.152, 0.106, 23.381], [1.397, 6.651, 23.747], [8.397, 3.048, 20.196], [1.396, 1.403, 23.751], [8.648, 8.938, 18.045], [10.073, 3.897, 19.522], [3.162, 4.942, 16.16], [6.65, 0.108, 23.38], [3.152, 3.888, 21.989], [8.398, 2.772, 22.278], [7.04, 1.284, 18.895], [6.646, 3.888, 21.991], [3.151, 1.36, 21.798], [4.9, 9.458, 23.808], [3.001, 0.926, 16.456], [6.644, 6.611, 21.798], [10.266, 9.872, 18.74], [6.647, 9.139, 21.988], [1.323, 2.949, 20.094], [10.149, 6.61, 21.794], [8.398, 8.023, 22.278], [6.648, 5.356, 23.382], [9.497, 5.849, 17.223], [3.788, 1.868, 14.814], [7.051, 6.404, 19.397], [5.05, 6.852, 16.193], [6.35, 0.782, 16.934], [1.402, 4.209, 23.804], [3.151, 6.611, 21.797], [4.903, 1.401, 23.757], [2.782, 7.648, 17.917], [8.401, 6.648, 23.748], [3.192, 2.608, 19.24], [3.941, 5.993, 17.747], [10.151, 3.886, 21.989], [4.9, 8.02, 22.279], [1.401, 2.772, 22.277], [10.151, 5.357, 23.377], [7.912, 8.547, 19.975], [6.627, 10.263, 20.126], [2.685, 10.268, 18.408], [4.899, 2.77, 22.281], [6.648, 1.362, 21.797], [10.345, 3.119, 13.851], [2.321, 0.244, 12.829], [7.934, 10.192, 13.046], [9.614, 0.072, 14.964], [9.143, 2.507, 15.179], [6.668, 3.025, 19.431], [6.537, 0.44, 14.982], [3.943, 1.013, 13.163], [5.45, 5.332, 14.002], [6.197, 6.168, 11.754], [6.368, 4.709, 18.793], [1.921, 7.63, 14.686], [3.468, 4.455, 18.857], [3.627, 4.057, 14.243], [10.214, 7.696, 17.542], [9.196, 3.572, 17.613], [1.368, 3.522, 14.803], [3.947, 8.146, 14.524], [1.559, 4.071, 16.582], [7.72, 7.046, 17.526]]}, "structure_after_r2SCAN": {"cell_angstrom": [10.5, 10.5, 29.0], "elements": "O Si O Si O O O Si O O Si Si O O Si Si O Si O Si O O O O O O Si O O Si Si O Si O O O O O O O O O Si O Si Si Si Si O O O O O O O O Si Si O O O O Si Si O O Si O O O O Si O O Hf O Hf O O O O O O O Hf Hf O Hf O O O O O O O O O O O Hf O Hf O O O Hf Hf O Hf O Hf O O O O Hf O O O O O Hf Hf Hf O Hf O Hf O O O O O Hf Hf O Hf Hf Hf O Hf O Hf O Ga O O Gd O Ga O Ga O Gd O O O Gd O O O Gd Ga O", "tags": "10011010111001110001011000111001110010000001100101111000100010110011111012112111111111122212211122222221211122212221212122211111222121122221112211111111111111111111", "positions_angstrom": [[4.159, 2.699, 12.063], [8.084, 5.656, 6.616], [2.458, 1.23, 7.812], [1.229, 1.184, 12.07], [4.099, 6.148, 9.972], [4.621, 7.228, 5.521], [2.65, 3.165, 9.785], [8.967, 0.831, 7.2], [3.996, 7.178, 12.429], [6.051, 7.885, 10.424], [2.892, 3.385, 11.332], [7.81, 8.662, 6.818], [7.625, 8.585, 8.451], [8.746, 6.257, 10.917], [3.16, 6.466, 11.287], [6.543, 9.103, 9.561], [8.011, 5.58, 8.245], [2.859, 3.557, 5.783], [8.404, 7.239, 6.289], [9.282, 5.991, 12.491], [5.014, 1.647, 7.259], [10.515, 6.968, 12.884], [8.32, 1.866, 11.254], [6.356, 9.006, 6.186], [0.539, 3.223, 7.981], [4.599, 8.04, 7.985], [8.325, 3.533, 16.128], [8.885, 3.916, 9.783], [6.446, 8.426, 14.23], [5.016, 5.669, 5.935], [3.93, 6.607, 8.411], [7.163, 10.184, 10.58], [1.229, 7.382, 9.23], [2.93, 4.926, 11.891], [9.648, 1.973, 6.252], [4.716, 5.544, 7.513], [1.138, 0.812, 10.474], [10.43, 6.488, 8.969], [6.643, 5.344, 5.851], [5.637, 10.237, 8.774], [2.336, 6.854, 8.169], [2.965, 3.714, 7.395], [6.07, 1.26, 8.406], [6.892, 2.906, 16.422], [6.567, 9.968, 13.733], [10.417, 3.417, 6.462], [4.815, 8.59, 6.455], [0.342, 7.453, 14.426], [9.85, 0.458, 8.495], [9.668, 9.93, 10.932], [0.055, 6.13, 15.365], [1.583, 2.798, 12.076], [1.81, 7.13, 10.733], [3.967, 4.629, 5.188], [7.546, 1.38, 7.759], [0.984, 8.976, 9.06], [8.349, 0.258, 11.425], [3.644, 0.997, 6.67], [3.87, 9.921, 6.24], [9.304, 4.615, 6.231], [6.771, 4.199, 11.33], [1.226, 3.705, 5.48], [9.09, 5.536, 9.468], [7.556, 3.113, 10.462], [8.76, 9.914, 6.413], [3.258, 1.998, 5.424], [0.171, 10.254, 9.679], [5.127, 10.167, 12.989], [6.326, 2.374, 9.586], [9.713, 4.456, 12.614], [9.81, 8.65, 14.784], [2.073, 2.758, 8.347], [10.451, 1.367, 13.066], [3.098, 9.445, 21.746], [6.774, 6.585, 15.099], [8.052, 5.139, 15.802], [1.345, 8.331, 22.032], [7.939, 6.421, 13.314], [8.952, 5.866, 19.165], [4.539, 1.666, 17.554], [1.203, 10.596, 15.981], [6.387, 9.767, 17.956], [4.961, 2.921, 19.97], [4.236, 9.913, 16.108], [4.369, 9.229, 18.119], [1.252, 9.27, 17.487], [4.793, 9.964, 19.961], [10.096, 0.418, 23.135], [8.344, 4.516, 23.561], [4.843, 4.515, 23.568], [0.692, 5.164, 17.883], [8.347, 1.71, 23.51], [1.348, 9.77, 23.558], [5.185, 7.46, 18.953], [8.424, 10.696, 16.737], [2.138, 2.668, 17.276], [10.095, 9.445, 21.745], [8.344, 9.767, 23.56], [4.845, 6.958, 23.511], [3.097, 5.665, 23.137], [10.092, 1.668, 21.55], [3.098, 0.414, 23.137], [1.342, 6.959, 23.504], [8.302, 3.373, 19.971], [1.341, 1.711, 23.507], [8.715, 9.167, 17.926], [10.041, 4.115, 19.343], [3.241, 5.184, 16.092], [6.596, 0.416, 23.137], [3.098, 4.196, 21.746], [8.344, 3.08, 22.035], [6.986, 1.58, 18.721], [6.592, 4.196, 21.747], [3.097, 1.668, 21.555], [4.846, 9.766, 23.564], [2.99, 1.103, 16.323], [6.59, 6.919, 21.555], [10.368, 9.993, 18.635], [6.593, 9.447, 21.745], [1.269, 3.171, 19.9], [10.095, 6.918, 21.55], [8.344, 8.331, 22.034], [6.594, 5.664, 23.139], [9.529, 6.073, 17.071], [3.871, 1.993, 14.706], [7.055, 6.684, 19.228], [5.125, 7.087, 16.181], [6.358, 1.021, 16.792], [1.348, 4.517, 23.56], [3.097, 6.919, 21.553], [4.849, 1.709, 23.513], [2.852, 7.82, 17.779], [8.347, 6.956, 23.504], [3.135, 2.774, 19.103], [4.073, 6.138, 17.727], [10.096, 4.194, 21.745], [4.845, 8.328, 22.036], [1.347, 3.08, 22.033], [10.096, 5.665, 23.134], [7.905, 8.751, 19.796], [6.592, 10.54, 19.913], [2.707, 10.456, 18.21], [4.844, 3.078, 22.037], [6.594, 1.67, 21.553], [10.466, 3.276, 13.726], [2.413, 0.33, 12.744], [8.007, 10.264, 12.96], [9.592, 0.272, 14.878], [9.171, 2.728, 15.0], [6.592, 3.352, 19.172], [6.67, 0.563, 14.88], [4.04, 1.125, 13.06], [5.511, 5.548, 14.026], [6.246, 6.218, 11.784], [6.179, 5.061, 18.513], [1.88, 7.903, 14.646], [3.367, 4.629, 18.716], [3.72, 4.207, 14.186], [10.236, 7.901, 17.366], [9.253, 3.72, 17.455], [1.454, 3.711, 14.729], [3.97, 8.257, 14.474], [1.623, 4.316, 16.506], [7.737, 7.298, 17.333]]}, "run_times": ["melt and quench of 2 cells with the learned potential PET-MAD, 64 runs (164 atoms): 2,057 to 6,006 s each on 4 vCPUs (AMD EPYC, Intel Xeon).", "r²SCAN relaxation in VASP, 128 runs (164 atoms): 803 to 10,857 s each on 16 vCPUs (AMD EPYC, Intel Xeon).", "HSE06 single point in VASP, 4 runs (164 atoms): 1,574 to 2,315 s each on 16 vCPUs (AMD EPYC, Intel Xeon)."]}